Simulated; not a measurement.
{"formula": "SrLa2Au6", "space_group": "P6/mmm", "property": "electric field gradients and quadrupole couplings", "method": {"name": "r²SCAN", "program": "dft", "known_error": "These runs use's own PAW data, which differ from the ground state's."}, "notes": ["The gradients are for atoms at rest. Vzz is the tensor's principal value of largest size. A coupling is the size of eQVzz/h, for the isotope's tabulated quadrupole moment Q (Stone, IAEA, INDC(NDS)-0833, 2021).", "Spin–orbit coupling is left out, which can move the gradients at and beside Au. In our tests it moved some heavy elements' by next to nothing, and Bi's in Bi₂Se₃ by over half."], "caution": "Some of these results are doubtful; see the notes after them.", "values": {"sites": {"Sr": {"Vzz_1e21_V_per_m2": 2.01, "asymmetry": 0.0, "isotope": "87Sr", "quadrupole_coupling_size_MHz": 14.8, "highest_NQR_line_MHz": 2.47}, "La": {"Vzz_1e21_V_per_m2": 1.06, "asymmetry": 0.0, "isotope": "139La", "quadrupole_coupling_size_MHz": 5.28, "highest_NQR_line_MHz": 1.13}, "Au": {"Vzz_1e21_V_per_m2": 32.6, "asymmetry": 0.38, "Vzz_axis": "along c", "isotope": "197Au", "quadrupole_coupling_size_MHz": 431, "highest_NQR_line_MHz": 220}}}, "structure": {"cell": {"a": 8.256, "c": 3.742}, "sites": [["Sr", "1a", 0, 0, 0], ["La", "2c", "1/3", "2/3", 0], ["Au", "6k", 0.3336, 0, 0.5]], "relaxed_in": "r²SCAN", "starting_structure": "a calculated one from the Alexandria database"}, "ground_state": {"method": "r²SCAN", "program": "dft", "energy_above_hull_meV_per_atom": 12, "magnetic_order": "none"}, "notes_on_the_results": {"notes": ["By Löwdin's projections in the DFT code, Au's d orbitals hold 9.69 electrons, and dxy + dx²−y² − (dxz + dyz)/2 − dz² is −0.02, with z along the axis of Vzz. These counts move charge from anions to cations, so they compare only between sites with like neighbours, and to about 0.03 electron. A positive imbalance makes Vzz more positive, but uneven p orbitals, which aren't counted, often outweigh it.", "The gradient at Au is less sure than the known error says. Those of linear gold(I) were 11 to 38% too small, and those of square-planar gold(III) up to 1.9 mm/s off, most of all where the measured one is near zero.", "At Sr and La, a coarser mesh of k-points may change the gradient by up to a quarter, or by 0.04 × 10²¹ V/m² where it is small."]}, "run_times": {"this_property": ["r²SCAN single point with electric field gradients (9 atoms, 2,200 k-points): 1.9 min on 4 vCPUs (Intel Xeon).", "r²SCAN single point with electric field gradients on a coarser k-mesh as a check (9 atoms, 1,088 k-points): 99 s on 4 vCPUs (Intel Xeon).", "r²SCAN single point (9 atoms, 468 k-points): 30 s on 4 vCPUs (AMD EPYC).", "Together these used 16 vCPU-minutes."]}}